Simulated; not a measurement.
{"material": "amorphous Si₈₁La₁₉ oxide", "family": "silicate glasses and oxynitrides", "design": {"base": "Si", "second": "La", "second_percent": 19, "third": null, "third_percent": 0, "fourth": null, "fourth_percent": 0, "nitrogen": 0}, "nominal_atomic_percent": {"La": 6.54, "O": 65.58, "Si": 27.88}, "method": "One cell of this glass, which learned potentials quenched from the melt and DFT then relaxed. One cell's values scatter about the glass's. Springs kept the hot anions from pairing. So fast a quench leaves more disorder than a real glass has, and the composition may really crystallise or unmix. VASP then calculated the cells in r²SCAN+rVV10 at one k-point, without spin. A cell counts as relaxed if no force is over 0.15 eV/Å. A learned potential proposes how the ions follow a strain or a field, and directions in which it slides are pinned. That can leave one cell's modulus a fifth too high. The moduli are Voigt's averages, an upper bound. Neighbours are counted within 1.32 times the cation's usual distance to its three nearest anions, and their means are over the cations. The mean bond length averages each kind of bond's median. The formation energy is from the elements' crystals and molecules, whose runs had their own cutoff and k-meshes, with no correction. The electrons' responses are plain r²SCAN's. The spectrum is of independent electrons on a finer mesh, with the empty bands raised by HSE06's shift. Tauc's line is fitted where α is 30,000 to 200,000 per cm, and no gap is given where it ends well below the cells' lowest transitions. The index is at 633 nm, from ε∞ in a finite field, with that spectrum's dispersion.", "check_against_measurements": {"summary": "Against measurements on dense films and bulk glasses of oxides and oxynitrides, this method's mean error, and its root-mean-square error in a change, were: density 1% low and 5% (45 cases); Young's modulus 18% low and 21% (29 cases); index 1% high and 3% (34 cases); dielectric constant κ 3% low and 37% (76 cases); Tauc gap 13% low and 23% (31 cases, and 1 with no value). Over amorphous materials of all sorts, they were 1% high and 2% for 50 bond lengths, and 1% high and 13% for 53 coordination numbers. No formation energy or thermal conductivity was compared.", "properties": {"density": {"bar": "met", "least_change_taken_as_resolved": "12%"}, "Young's modulus": {"bar": "missed, with an error in a change of 21% (23% among films), against a bar of 11% and 64% for predicting no change", "least_change_taken_as_resolved": "26%"}, "refractive index": {"bar": "missed, with an error in a change of 4.1% among films, against a bar of 3.5% and 19% for predicting no change", "least_change_taken_as_resolved": "7%"}, "dielectric constant κ": {"bar": "missed, with an error in a change of 37% (45% among films), against a bar of 15% and 90% for predicting no change", "least_change_taken_as_resolved": "45%"}, "Tauc gap": {"bar": "missed, with an error in a change of 23%, against a bar of 9% and 39% for predicting no change", "least_change_taken_as_resolved": "26%"}, "mean bond length": {"bar": "missed, with an error in a change of 2.7% among films, against a bar of 2% and 22% for predicting no change", "least_change_taken_as_resolved": "4%"}, "mean coordination number": {"bar": "missed, with an error in a change of 13% (15% among films), against a bar of 10% and 69% for predicting no change", "least_change_taken_as_resolved": "17%"}}}, "atoms_in_the_cell": {"La": 6, "O": 65, "Si": 28}, "density_g_per_cm3": 3.009, "youngs_modulus_gpa": 48.769, "mean_coordination": 4.441, "mean_bond_length_angstrom": 1.854, "formation_energy_ev_per_atom": -3.088, "bulk_modulus_gpa": 31.505, "shear_modulus_gpa": 19.633, "failures": [], "structure_from_the_learned_potential": {"cubic_cell_side_angstrom": 11.472, "positions_angstrom": {"La": [[4.276, 10.745, 3.75], [11.062, 1.771, 1.522], [11.352, 7.347, 6.016], [1.846, 10.442, 6.452], [9.543, 2.326, 9.286], [6.726, 7.602, 4.626]], "O": [[5.066, 2.256, 7.64], [7.158, 5.781, 3.544], [8.55, 1.369, 2.117], [2.508, 6.309, 4.882], [10.394, 4.096, 8.25], [11.406, 10.84, 10.572], [2.814, 3.78, 6.038], [4.73, 7.569, 3.647], [1.187, 7.871, 0.479], [4.287, 11.232, 8.197], [7.403, 2.835, 8.832], [0.431, 2.765, 6.542], [9.079, 2.669, 0.067], [8.793, 6.747, 9.02], [10.002, 6.605, 0.001], [2.621, 1.382, 6.998], [4.698, 10.445, 1.091], [2.798, 2.686, 11.128], [2.271, 7.183, 9.758], [1.825, 8.263, 7.396], [1.792, 0.431, 0.657], [8.291, 10.95, 6.691], [1.934, 0.773, 9.551], [8.453, 8.582, 10.923], [0.204, 2.434, 10.573], [11.148, 7.072, 2.416], [1.966, 11.119, 4.045], [8.637, 7.741, 1.957], [10.61, 8.515, 9.532], [0.139, 9.525, 4.903], [0.478, 9.62, 2.273], [4.83, 0.542, 10.693], [3.188, 8.942, 5.102], [6.245, 0.198, 2.418], [4.669, 5.738, 6.116], [5.321, 9.552, 10.139], [4.348, 7.201, 8.223], [4.102, 1.408, 1.635], [2.317, 5.798, 7.444], [2.212, 7.771, 2.882], [6.33, 8.45, 0.938], [7.314, 1.322, 5.239], [1.994, 3.257, 8.64], [9.387, 2.768, 6.292], [4.462, 0.406, 5.656], [5.597, 4.742, 8.362], [2.32, 9.774, 10.469], [11.02, 0.318, 3.218], [1.643, 2.568, 2.059], [10.872, 5.156, 5.827], [7.275, 3.73, 1.749], [6.761, 6.815, 7.159], [6.354, 10.053, 5.064], [9.293, 10.905, 9.118], [7.673, 8.954, 8.252], [9.073, 7.621, 6.418], [6.588, 1.579, 0.399], [9.375, 5.181, 2.233], [6.767, 11.338, 8.889], [8.361, 3.508, 4.081], [6.889, 3.642, 6.337], [3.825, 8.063, 0.249], [8.231, 10.304, 1.371], [8.405, 10.882, 3.917], [0.064, 10.373, 7.891]], "Si": [[7.817, 2.398, 1.007], [2.646, 1.865, 1.06], [3.075, 5.359, 6.066], [2.399, 8.223, 10.968], [3.212, 7.646, 4.154], [4.234, 1.002, 7.101], [7.856, 11.42, 2.498], [8.156, 7.508, 7.72], [7.981, 10.527, 8.216], [5.323, 0.599, 0.856], [1.692, 2.374, 9.968], [5.037, 9.125, 0.214], [10.627, 3.82, 6.694], [9.505, 7.555, 10.245], [0.893, 8.097, 2.045], [10.755, 10.131, 9.233], [0.481, 10.563, 3.637], [9.798, 6.612, 1.633], [1.535, 11.172, 10.69], [1.939, 2.856, 7.069], [5.276, 11.06, 9.492], [5.348, 6.104, 7.564], [7.981, 2.795, 5.478], [7.518, 11.163, 5.272], [2.693, 7.196, 8.207], [7.907, 8.789, 0.941], [7.99, 4.586, 2.931], [6.287, 3.331, 7.841]]}}, "structure_relaxed_by_dft": {"cubic_cell_side_angstrom": 11.364, "positions_angstrom": {"La": [[4.268, 10.572, 3.71], [10.999, 2.025, 1.585], [11.191, 7.214, 5.638], [1.755, 10.328, 6.415], [9.527, 2.44, 9.175], [6.592, 7.458, 4.689]], "O": [[5.01, 2.171, 7.645], [7.058, 5.714, 3.49], [8.51, 1.359, 2.044], [2.532, 6.185, 4.688], [10.39, 4.174, 8.055], [11.284, 10.837, 10.607], [2.873, 3.688, 5.888], [4.674, 7.664, 3.52], [1.118, 7.772, 0.508], [4.185, 11.026, 8.1], [7.34, 2.858, 8.802], [0.463, 2.726, 6.388], [9.014, 2.739, 0.044], [8.83, 6.635, 8.931], [9.975, 6.498, 0.049], [2.607, 1.312, 6.883], [4.617, 10.313, 1.094], [2.872, 2.728, 11.01], [2.108, 7.103, 9.628], [1.556, 8.09, 7.256], [1.836, 0.509, 0.715], [8.317, 10.828, 6.643], [1.941, 0.801, 9.497], [8.322, 8.385, 10.835], [0.268, 2.542, 10.49], [11.038, 7.0, 2.517], [1.968, 10.965, 3.969], [8.561, 7.618, 1.994], [10.548, 8.505, 9.564], [0.046, 9.509, 4.817], [0.315, 9.602, 2.198], [4.749, 0.487, 10.582], [3.179, 8.798, 5.199], [6.224, 0.159, 2.381], [4.657, 5.737, 6.027], [5.277, 9.388, 10.053], [4.173, 7.168, 8.114], [4.143, 1.439, 1.64], [2.264, 5.684, 7.265], [2.127, 7.903, 2.927], [6.242, 8.321, 0.989], [7.215, 1.267, 5.238], [2.04, 3.237, 8.496], [9.288, 2.704, 6.26], [4.524, 0.386, 5.579], [5.413, 4.679, 8.319], [2.26, 9.688, 10.412], [10.953, 0.486, 3.196], [1.735, 2.704, 2.061], [10.732, 5.02, 5.511], [7.148, 3.666, 1.715], [6.671, 6.738, 7.227], [6.383, 9.875, 5.032], [9.172, 10.856, 9.143], [7.708, 8.847, 8.196], [8.943, 7.438, 6.288], [6.571, 1.494, 0.318], [9.307, 5.05, 2.242], [6.653, 11.196, 8.739], [8.237, 3.43, 4.055], [6.784, 3.607, 6.314], [3.741, 7.913, 0.232], [8.191, 10.161, 1.347], [8.409, 10.802, 3.88], [0.085, 10.436, 7.949]], "Si": [[7.748, 2.372, 0.945], [2.702, 1.937, 1.072], [3.08, 5.274, 5.911], [2.308, 8.115, 10.857], [3.185, 7.613, 4.114], [4.217, 0.928, 7.025], [7.842, 11.3, 2.454], [8.125, 7.386, 7.665], [7.938, 10.431, 8.162], [5.291, 0.561, 0.838], [1.75, 2.413, 9.867], [4.957, 8.973, 0.236], [10.549, 3.778, 6.512], [9.474, 7.458, 10.185], [0.815, 8.092, 2.047], [10.65, 10.121, 9.269], [0.436, 10.546, 3.564], [9.722, 6.501, 1.671], [1.531, 11.121, 10.662], [1.965, 2.801, 6.933], [5.19, 10.884, 9.387], [5.226, 6.067, 7.545], [7.868, 2.738, 5.462], [7.516, 11.02, 5.238], [2.508, 7.088, 8.069], [7.819, 8.645, 0.963], [7.875, 4.501, 2.903], [6.184, 3.294, 7.825]]}}, "run_times": ["melt and quench on the learned potential PET-MAD-S 1.6 (with VASP's single points, to correct its pressure), 6 runs (96 to 104 atoms): 3,174 to 5,737 s each on 4 vCPUs (AMD EPYC, Intel Xeon).", "r²SCAN+rVV10 relaxation in VASP, 6 runs (96 to 104 atoms): 253 to 920 s each on 16 vCPUs (AMD EPYC).", "r²SCAN response to a field in VASP, 4 runs (96 to 104 atoms): 1,295 to 2,227 s each on 16 vCPUs (AMD EPYC).", "r²SCAN response to a field in VASP (again, by damped steps, as the Born charges had missed their sum rule), 2 runs (99 atoms): 2,414 to 3,061 s each on 16 vCPUs (AMD EPYC).", "r²SCAN+rVV10 force constants in VASP, 4 runs (96 to 104 atoms): 592 to 886 s each on 16 vCPUs (AMD EPYC).", "r²SCAN+rVV10 elastic constants in VASP, 6 runs (96 to 104 atoms): 725 to 1,534 s each on 16 vCPUs (AMD EPYC, Intel Xeon).", "HSE06 levels in VASP, 4 runs (96 to 104 atoms): 158 to 246 s each on 16 vCPUs (AMD EPYC, Intel Xeon).", "r²SCAN optical spectrum in VASP, 4 runs (96 to 104 atoms): 501 to 967 s each on 16 vCPUs (AMD EPYC)."]}